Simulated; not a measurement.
{"formula": "Ba3Ag4Ga2", "space_group": "C2/m", "property": "orbital make-up of the electronic states", "method": {"name": "r²SCAN, with Löwdin's projections of the states", "program": "our DFT code", "known_error": "In our tests on 61 crystals, our DFT code and VASP agreed within 0.05 eV on a centre and 1 point on a share nine times in ten, but another choice of orbitals often changes a share by 10 to 60% of itself, and typically moves a centre by 0.1 eV, or by 0.3 for an early metal's d and 0.7 for a metal's p."}, "notes": ["Our DFT code projects the states on free atoms' orbitals, made orthogonal by Löwdin's method, and our own script averages over energy, so counts and shares are approximate.", "A shell's centre is the mean energy of the middle 80% of its filled states, over all its element's atoms, and its marks are the means around their 10% and 90% points. Its count includes its share of the bonds, so a formally empty shell has one too.", "Energies are from the Fermi level, and states are counted down to −12 eV, or −17 for Ba 5p, Ga 4s and Ga 4p. A shell may have gaps between its marks, so its centre is a mean and needn't be a level. Weight in a distant band can pull a mark far out, and the centre too.", "Densities of states are of both spins, and are converged to about 5%, except beside narrow peaks and in dips. Those at the Fermi level are averaged over about 0.1 eV, so beside a steep edge they take in its tail.", "The rest of the states lies in shells that aren't named, such as most elements' outer s, or in no orbital, as between the atoms. Most metals' empty p shells aren't projected on, so their neighbours' counts and shares take in part of that weight.", "The empty d shell of Ba is projected on for the shares, and not for the counts.", "The d shell of Ba is wide enough to take in part of the neighbours' states, so its weight at the Fermi level can be too high.", "These states are calculated without spin–orbit coupling, which would split Ba 5p."], "caution": "The crystal's structure or ground state is in some doubt; see the notes after the results.", "structure": {"cell": {"a": 12.277, "b": 4.734, "c": 9.369, "beta": 100.77}, "sites": [["Ba", "2a", 0, 0, 0], ["Ba", "4i", 0.3298, 0, 0.333], ["Ag", "4i", 0.0571, 0, 0.3825], ["Ag", "4i", 0.2834, 0, 0.9358], ["Ga", "4i", 0.3955, 0, 0.7176]], "relaxed_in": "r²SCAN", "starting_structure": "a calculated one from the Alexandria database"}, "values": {"filled_shells": {"Ba 5p": {"electrons_per_atom": 6.0, "centre_eV": -13.97, "lower_mark_eV": -14.1, "upper_mark_eV": -13.8}, "Ag 4d": {"electrons_per_atom": 9.9, "centre_eV": -4.92, "lower_mark_eV": -5.5, "upper_mark_eV": -4.3}, "Ga 4s": {"electrons_per_atom": 1.6, "centre_eV": -5.95, "lower_mark_eV": -7.1, "upper_mark_eV": -2.1}, "Ga 4p": {"electrons_per_atom": 2.9, "centre_eV": -1.52, "lower_mark_eV": -5.4, "upper_mark_eV": -0.2}}, "states_at_the_fermi_level_per_eV_per_atom": 0.65, "mean_states_per_eV_per_atom_in_ranges_from_the_fermi_level": {"−1.5 to 0 eV": 0.45, "−0.3 to 0 eV": 0.73, "0 to 0.3 eV": 0.58, "0 to 1.5 eV": 0.75}, "shares_at_the_fermi_level_percent": {"Ga 4p": 45, "Ba 5d": 32, "Ag 4d": 3, "Ga 4s": 1, "the rest": 19}, "states_at_the_fermi_level_per_eV_per_atom_of_its_element": {"Ba 5d": 0.62, "Ag 4d": 0.045, "Ga 4s": 0.043, "Ga 4p": 1.32}}, "ground_state": {"method": "r²SCAN", "program": "our DFT code", "energy_above_hull_meV_per_atom": 72, "magnetic_order": "ferromagnetic", "kind_of_order_is_decided_in_this_method": false}, "notes_on_the_results": {"notes": ["Within 1.5 eV of the Fermi level the density of states, per eV and atom and averaged over about 0.1 eV, is highest (1.06) at +1.30 eV. Within 1.5 eV of the Fermi level it is lowest (0.28) at −1.15 eV.", "The remaining notes are on the crystal's structure and ground state.", "The magnetic order is undecided, since a rougher run with opposed spins, which are slight within the atomic spheres, ended near or below parallel spins and wasn't followed up. DFT often gives a metal weak moments that the real one lacks, so this one's may not be real."]}, "run_times": {"this_property": ["Our DFT code, r²SCAN single point with density of states, 4 runs (9 atoms, 256 k-points, 1,575-point k-mesh for the density of states, spin-polarised): 2.0 to 2.2 min each on 16 vCPUs (AMD EPYC), summing to 8.4 min.", "Of these, the runs added for the analysis of the shells (methods run: r²SCAN) used 67 vCPU-minutes.", "Of these, the runs added for the analysis of the Fermi level (methods run: r²SCAN) used 67 vCPU-minutes.", "A calculation may also rest on runs that weren't added for it."]}}